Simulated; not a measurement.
{"what": "The passage of one N₂ molecule from the gas through monolayer 1H-MoS₂ with no defect.", "series": ["Gases through monolayer 1H-MoS₂ with no defect (the gas changes)", "N₂ through openings in monolayer 1H-MoS₂ (the opening changes)", "N₂ through sheets with no defect (the sheet changes)"], "method": "Plane-wave PAW DFT in VASP 6.6.1, with Gaussian smearing of 0.01 eV, and a correction of the energy for the cell's dipole. Structures, and every value that names no other method, are from r²SCAN+rVV10 on Γ alone, at its own lattice constant. Structures, paths and vibrations are on quicker settings (450 eV, coarser grids and softer datasets), and the values under energies are single points at 500 eV. At each minimum and top the next lower total moment was tried too. So was the next higher, if the free guest and the empty sheet have that much, if moments were opposed, or if the gap for turning a spin was under 1.2 eV. Where a low-lying state had two or more unpaired electrons on separate atoms, one start with those opposed was tried as well. The values of HSE06+D3(BJ), rev-vdW-DF2, RPBE+D3(0) are single points at those structures, from r²SCAN+rVV10's lowest spin state and any of another total within 0.4 eV, and not their own minima or saddles. D3 is added by the library dftd3, with no three-body term. Each value under energies includes the change that r²SCAN+rVV10 gave on a shifted 2×2 k-mesh. The periodic cell is neutral, with one guest, and the sheet free-standing, with no substrate or field. Spin is collinear, with no spin–orbit coupling. Energies are static, with no zero-point or thermal terms, except where they say so.", "search": "The learned potential PET-MAD-S 1.6 proposed the structures. It relaxed the gas from 36 random places and turns within the sheet, each at a fixed height and within 2.0 Å of the cell's middle, and from ten above it. From 5 of the lowest of those in which the gas and the sheet stayed whole, it pulled the gas out to both sides, which gave no whole way through. Minima were relaxed in r²SCAN+rVV10 with every atom free and the cell fixed. No way was tried on which the gas comes out in pieces or changes atoms with the sheet, and reactions weren't searched for, so a lower route or minimum may exist.", "lab_check": "This kind missed four of its five marks against measurements, in r²SCAN+rVV10, one of them only for want of two rates. The barriers out of bilayer silica's cage for Ar, Kr and Xe are 1% under, 11% over and 22% over those that we infer from release temperatures on Ru (Zhong et al., Adv. Funct. Mater. 29, 1806583), so their rise from Ar to Xe is 57% too steep. Ten wells on graphene are 19% deeper in all than values scaled from graphite's, and neon's twice as deep. Three wells' heights are within 4%. Of twelve measured limits on rates through perfect sheets, ten are met, and for two we have no rate. We found no measured barrier for a known vacancy, boundary or hole, so those are unchecked.", "known_errors": "The search can miss a lower path or minimum. Eight random cases were searched again, harder and from another seed: seven gave the same within 2 meV, and one a top 16% higher. In cells 1.8 times as large, three cases on graphene and h-BN had tops and wells within 7%. The other functionals are at the main one's lattice constant, so part of their spread is strain. In graphene and h-BN, RPBE gains about 0.8 eV for each Å by which the sheet's bonds lengthen in all, which can be most of a low barrier, and rev-vdW-DF2 a third of that. On the chalcogenides that turns the relaxations' noise into up to 0.01 eV, or all of helium's well. ", "definitions": "Energies count from the free, relaxed gas and the empty sheet, unless they say otherwise. The path runs from above the sheet to below it. A height is that of the gas's centre of mass over the sheet's middle plane, as that lies about the opening. A well is a minimum in which the gas is whole, and none of its atoms lies within 1.2 times their covalent radii's sum of one of the sheet's. A minimum that fails that test counts as bonded, but for a noble gas's. The energy that is simply called the well's is that of the lowest before the path's first hump, or where the faces are alike, of any deeper one after its last, whose mirror image would come first. One within the opening is any between the first and last humps, and can lie outside the sheet. The contacts are the shortest, and the tightest for the atoms' covalent radii, and needn't be whole shells. An element's widening is the mean move, away from the gas and within the sheet's plane, of its atom that is nearest to the gas and any up to 0.3 Å further. A tilt is the angle of the molecule's axis from the upward normal.", "empty_sheet": {"cell": "Mo27S54", "lattice_constant_A": 3.176, "faces_are_alike": true, "widest_straight_channel_radius_to_the_nuclei_A": 1.83, "cell_moment_muB": 0, "gap_between_the_cells_levels_at_Γ_eV": {"r²SCAN+rVV10": 1.78, "HSE06+D3(BJ)": 2.17}}, "free_gas": {"bonds_A": ["N–N 1.098"], "moment_muB": 0}, "outcome": "There is no barrier to give, as the learned potential found no way on which the gas came through whole and left the sheet's atoms in their places. DFT didn't test that.", "energies": {"well_over_the_free_gas_eV": {"r²SCAN+rVV10": -0.091, "HSE06+D3(BJ)": -0.141, "rev-vdW-DF2": -0.091, "RPBE+D3(0)": -0.11}}, "agreement": {"well_over_the_free_gas": "The 4 functionals span 0.050 eV (55% of r²SCAN+rVV10's value), and agree on the sign."}, "well": {"height_A": 4.89, "tilt_degrees": 86, "own_bonds_A": ["N–N 1.099"], "closest_contacts_A": ["N to S 3.60", "N to S 3.63", "N to S 3.78", "N to S 3.85"], "bader_charge_e": -0.01, "largest_move_of_a_sheet_atom_A": 0.0, "cell_moment_muB": 0, "gap_between_the_cells_levels_at_Γ_eV": {"r²SCAN+rVV10": 1.78, "HSE06+D3(BJ)": 2.17}}, "structures": {"about": "Cartesian positions in Å, from r²SCAN+rVV10, of the guest and then of 24 of the sheet's atoms about its way.", "cell": [[14.29, 8.25, 0.0], [-14.29, 8.25, 0.0], [0.0, 0.0, 17.0]], "empty": ["Mo 3.17 1.83 0.00", "S -3.18 3.67 1.56", "S -3.18 3.67 -1.56", "Mo 0.00 1.83 0.00", "S 1.59 0.92 1.56", "S 1.59 0.92 -1.56", "Mo -1.59 4.58 0.00", "S 0.00 3.67 1.56", "S 0.00 3.67 -1.56", "Mo 1.59 4.58 0.00", "S 3.18 3.67 1.56", "S 3.18 3.67 -1.56", "Mo 0.00 -3.67 0.00", "Mo -1.59 -0.92 0.00", "S 0.00 -1.83 1.56", "S 0.00 -1.83 -1.56", "Mo 1.59 -0.92 0.00", "S 3.18 -1.83 1.56", "S 3.18 -1.83 -1.56", "S -3.18 -1.83 1.56", "S -3.18 -1.83 -1.56", "Mo -3.18 1.83 0.00", "S -1.59 0.92 1.56", "S -1.59 0.92 -1.56"], "well": ["N -0.26 0.76 4.93", "N 0.49 -0.04 4.85", "Mo 3.18 1.83 0.00", "S -3.18 3.67 1.56", "S -3.18 3.67 -1.56", "Mo 0.00 1.83 0.00", "S 1.59 0.92 1.56", "S 1.59 0.92 -1.56", "Mo -1.59 4.58 0.00", "S 0.00 3.67 1.56", "S 0.00 3.67 -1.56", "Mo 1.59 4.58 0.00", "S 3.18 3.67 1.56", "S 3.18 3.67 -1.56", "Mo 0.00 -3.67 0.00", "Mo -1.59 -0.92 0.00", "S 0.00 -1.83 1.56", "S 0.00 -1.83 -1.56", "Mo 1.59 -0.92 0.00", "S 3.18 -1.83 1.56", "S 3.18 -1.83 -1.56", "S -3.18 -1.83 1.56", "S -3.18 -1.83 -1.56", "Mo -3.18 1.83 0.00", "S -1.59 0.92 1.56", "S -1.59 0.92 -1.56"]}, "run_times": ["r²SCAN+rVV10 relaxations of the perfect sheet's unit in VASP, at eight lattice constants (3 atoms): 1,317 s on 8 vCPUs (AMD EPYC).", "r²SCAN+rVV10 relaxation in VASP, with any trials of other spin states, 2 runs (81 to 83 atoms): 344 to 1,964 s each on 32 vCPUs (AMD EPYC).", "r²SCAN+rVV10 relaxation in VASP, with any trials of other spin states (2 atoms): 235 s on 8 vCPUs (AMD EPYC).", "a search for resting places and paths, by the learned potential PET-MAD-S 1.6 (83 atoms): 644 s on 8 vCPUs (AMD EPYC).", "single points in VASP, with any trials of other spin states, by r²SCAN+rVV10, rev-vdW-DF2, RPBE+D3(0), 2 runs (81 to 83 atoms): 3,089 to 3,382 s each on 16 vCPUs (AMD EPYC, Intel Xeon).", "single points in VASP, with any trials of other spin states, by r²SCAN+rVV10, HSE06+D3(BJ), 2 runs (81 to 83 atoms): 1,816 to 3,131 s each on 32 vCPUs (AMD EPYC, Intel Xeon).", "the guest's vibrations by finite differences, in r²SCAN+rVV10, in VASP (2 atoms): 489 s on 8 vCPUs (AMD EPYC).", "single points in VASP, with any trials of other spin states, by r²SCAN+rVV10, rev-vdW-DF2, RPBE+D3(0) (2 atoms): 296 s on 8 vCPUs (AMD EPYC).", "single points in VASP, with any trials of other spin states, by r²SCAN+rVV10, HSE06+D3(BJ) (2 atoms): 225 s on 8 vCPUs (AMD EPYC).", "single points in VASP, with any trials of other spin states, by r²SCAN+rVV10 (2 atoms): 56 s on 8 vCPUs (AMD EPYC)."]}